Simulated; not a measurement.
{"formula": "HfAuZn", "space_group": "P-6m2", "property": "Mössbauer parameters", "of": {"nucleus": "197Au"}, "method": {"name": "r²SCAN", "program": "dft", "known_error": "Those of linear gold(I) were 11 to 38% too small, and those of square-planar gold(III) up to 1.9 mm/s off, most of all where the measured one is near zero."}, "notes": ["Spin–orbit coupling is left out, which can move the gradients at and beside Hf and Au. In our tests it moved some heavy elements' by next to nothing, and Bi's in Bi₂Se₃ by over half.", "The line was fitted to shifts from −1.47 to +2.45 mm/s, so one outside that range may be further off."], "structure": {"cell": {"a": 4.47, "c": 3.019}, "sites": [["Hf", "1a", 0, 0, 0], ["Au", "1d", "1/3", "2/3", 0.5], ["Zn", "1f", "2/3", "1/3", 0.5]], "relaxed_in": "r²SCAN", "starting_structure": "a calculated one from the Alexandria database"}, "values": {"sites": {"Au": {"isomer_shift_mm_per_s": null, "quadrupole_splitting_mm_per_s": 3.28, "Vzz_1e21_V_per_m2": 30.9, "asymmetry": 0, "Vzz_axis": "along c"}}}, "ground_state": {"method": "r²SCAN", "program": "dft", "energy_above_hull_meV_per_atom": 50, "magnetic_order": "none"}, "notes_on_the_results": {"notes": ["The parameters are for atoms at rest. Velocities are for the γ ray of 77.3 keV. The splitting has the sign of eQVzz, for the ground level's tabulated quadrupole moment Q of +547 mb (Stone, IAEA, INDC(NDS)-0833, 2021).", "At Au the isomer shift comes out as +4.20 mm/s.", "By Löwdin's projections in the DFT code, Au's d orbitals hold 9.57 electrons, and dxy + dx²−y² − (dxz + dyz)/2 − dz² is −0.05, with z along the axis of Vzz. These counts move charge from anions to cations, so they compare only between sites with like neighbours, and to about 0.03 electron. A positive imbalance makes Vzz more positive, but uneven p orbitals, which aren't counted, often outweigh it.", "The isomer shift is against a source in Pt, from the density at the nucleus by a straight line that is fitted to the measured shifts of 12 sites. It misses those by nearly a fifth of their range, so the shift isn't given as a value.", "The remaining notes are on the crystal's structure and ground state.", "The crystal lies 50 meV per atom above another structure of this formula, one from OQMD in space group P-62m."]}, "run_times": {"this_property": ["r²SCAN single point with electric field gradients (3 atoms, 23,125 k-points): 1.9 min on 4 vCPUs (Intel Xeon).", "r²SCAN single point with electric field gradients on a coarser k-mesh as a check (3 atoms, 8,748 k-points): 17 s on 4 vCPUs (Intel Xeon).", "r²SCAN single point (3 atoms, 4,950 k-points): 42 s on 4 vCPUs (Intel Xeon).", "Together these used 11 vCPU-minutes."]}}